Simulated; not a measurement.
{"formula": "Cu4Si", "space_group": "I4/m", "property": "electron–phonon coupling and superconductivity", "method": {"name": "Harmonic phonons and their coupling to the electrons by linear response in r²SCAN, without spin–orbit coupling, and then the isotropic Eliashberg equations, with an assumed μ* of 0.13, the conventional value (arXiv:cond-mat/9604124), which we take at the phonons' root mean square energy", "program": "dft", "known_error": "In our tests on 39 superconductors it gave 0.3 to 5.5 times the measured transition temperature, and typically 1.3 times, on 20 its λ was typically 1.5 times the value inferred from experiment, and a few metals that hardly superconduct, or don't, got transitions of up to 12 K."}, "notes": ["The mesh of phonons stands for a supercell 11 Å wide. The electrons' smearing of 0.4 eV, with which the phonons were calculated, can hide a weak charge-density wave. For the sums over the Fermi surface, the phonons and their coupling were interpolated onto a much denser mesh.", "A transition temperature of zero means that none was found down to 0.1 K."], "values": {"electron_phonon_coupling_lambda": 0.27, "lambda_by_the_element_that_moves": {"Cu": 0.21, "Si": 0.06}, "three_lowest_branches_share_of_lambda_percent": 31, "most_strongly_coupled_share_of_the_zone_that_gives_half_of_lambda_percent": 43, "superconducting_temperature_K": 0.0, "superconducting_temperature_at_other_mu_star_K": {"0.10": 0, "0.16": 0}, "superconducting_temperature_anisotropic_K": 0.0, "sommerfeld_coefficient_with_phonon_enhancement_mJ_per_K2_per_mol_of_formula_units": 3.9, "states_of_both_spins_at_fermi_level_per_eV_per_atom": 0.26, "plasma_energy_eV": 7.5, "root_mean_square_fermi_speed_1e6_m_per_s": 0.98, "coupling_weighted_logarithmic_mean_phonon_energy_meV": 19, "coupling_weighted_root_mean_square_phonon_energy_meV": 23, "lambda_times_mean_square_phonon_energy_meV2": 140, "phonon_energy_below_which_half_of_lambda_lies_meV": 19, "highest_phonon_energy_meV": 37}, "structure": {"cell": {"a": 5.626, "c": 3.653}, "sites": [["Cu", "8h", 0.1988, 0.3923, 0], ["Si", "2a", 0, 0, 0]], "relaxed_in": "r²SCAN", "starting_structure": "a calculated one from the Alexandria database"}, "ground_state": {"method": "r²SCAN", "program": "dft", "energy_above_hull_meV_per_atom": 32, "magnetic_order": "none"}, "notes_on_the_results": {"notes": ["With an eighth of the points on the mesh for the Fermi surface, λ comes out 2% higher. The full mesh's density of states is within 3% of the converged one. The phonons' own mesh wasn't refined.", "The remaining notes are on the crystal's structure and ground state.", "The crystal lies 32 meV per atom above another structure of this formula, one from our own calculations in space group P2_13."]}, "run_times": {"this_property": ["r²SCAN single point, 2 runs (5 atoms): 5 s (160 k-points) and 13 s (2,048 k-points) on 4 vCPUs (AMD EPYC).", "r²SCAN relaxation (5 atoms, 640 k-points, 5 steps): 15 s on 4 vCPUs (AMD EPYC).", "r²SCAN DFPT electron–phonon coupling with its ground state, Boltzmann resistivity and Eliashberg equations (5 atoms, 648 k-points, 24-point q-mesh, 12,288-point fine k- and q-mesh): 13 min on 60 vCPUs (Intel Xeon).", "Together these used 13 vCPU-hours."]}}